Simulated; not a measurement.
{"formula": "C8H6BrNO3", "space_group": "P-1", "property": "Bader charges", "method": {"name": "r²SCAN+rVV10, with Bader's analysis of the density", "program": "our DFT code", "known_error": "In our tests on over 100 crystals, our DFT code's and VASP's mean charges of an element differed by 0.01 e in the median, and by about 0.3 e at most, in perchlorates, where our DFT code's match a calculation with all the electrons."}, "notes": ["Sites are numbered by element in the order of the structure's list, and are given only where an element's atoms differ by 0.05 e or more.", "A Bader charge is not an oxidation state: in a salt it's usually smaller, and in an alloy it also counts how the atoms share the space.", "Our own script averages the atoms' charges, and gives any maximum of the density on a bond between two like atoms of a non-metal or metalloid to those atoms.", "The remaining notes are on the crystal's structure and ground state.", "In a crystal of molecules, the gap in r²SCAN+rVV10 was typically 35 to 45% narrower than by G₀W₀ in our tests."], "values": {"mean_charges_e": {"C": 0.14, "H": 0.12, "O": -0.73, "N": 0.37, "Br": -0.08}, "charges_of_unlike_sites_e": {"C1": -0.01, "C2": -0.05, "C3": -0.07, "C4": -0.02, "C5": 0.02, "C6": 0.22, "C7": -0.02, "C8": 1.06, "C9": 1.06, "C10": -0.02, "C11": 0.23, "C12": 0.02, "C13": 0.0, "C14": -0.08, "C15": -0.05, "C16": 0.01, "O1": -0.49, "O2": -1.18, "O3": -0.5, "O4": -0.49, "O5": -1.19, "O6": -0.5}, "mean_basin_volumes_Å3": {"C": 9.6, "H": 5.6, "O": 16.3, "N": 7.0, "Br": 33.8}}, "structure": {"cell": {"a": 8.595, "b": 8.615, "c": 11.615, "alpha": 75.24, "beta": 75.81, "gamma": 80.53}, "sites": [["C", "2i", 0.0801, 0.1853, 0.4131], ["C", "2i", 0.108, 0.1488, 0.5305], ["C", "2i", 0.1619, 0.0743, 0.7792], ["C", "2i", 0.1712, 0.101, 0.3277], ["C", "2i", 0.1924, 0.5757, 0.0614], ["C", "2i", 0.2179, 0.5257, 0.9533], ["C", "2i", 0.2287, 0.0264, 0.5635], ["C", "2i", 0.2503, 0.5435, 0.2647], ["C", "2i", 0.2622, 0.9793, 0.6885], ["C", "2i", 0.2789, 0.4888, 0.1488], ["C", "2i", 0.2911, 0.981, 0.3619], ["C", "2i", 0.3215, 0.9416, 0.478], ["C", "2i", 0.3242, 0.3919, 0.9295], ["C", "2i", 0.3538, 0.454, 0.3548], ["C", "2i", 0.3888, 0.3554, 0.1252], ["C", "2i", 0.4099, 0.3068, 0.0168], ["H", "2i", 0.0134, 0.7206, 0.6124], ["H", "2i", 0.0338, 0.2161, 0.5952], ["H", "2i", 0.0344, 0.0571, 0.7969], ["H", "2i", 0.1083, 0.6801, 0.0774], ["H", "2i", 0.1502, 0.1283, 0.2362], ["H", "2i", 0.1735, 0.203, 0.7441], ["H", "2i", 0.3393, 0.3549, 0.8448], ["H", "2i", 0.3609, 0.3237, 0.3674], ["H", "2i", 0.4141, 0.8459, 0.5026], ["H", "2i", 0.4596, 0.2876, 0.1906], ["H", "2i", 0.4763, 0.4892, 0.3232], ["H", "2i", 0.493, 0.2023, 0.9998], ["O", "2i", 0.0332, 0.732, 0.8826], ["O", "2i", 0.1503, 0.6564, 0.2839], ["O", "2i", 0.155, 0.5705, 0.7648], ["O", "2i", 0.356, 0.9259, 0.1706], ["O", "2i", 0.3654, 0.8694, 0.7139], ["O", "2i", 0.4973, 0.7913, 0.302], ["N", "2i", 0.1293, 0.616, 0.8605], ["N", "2i", 0.3882, 0.8934, 0.2717], ["Br", "2i", 0.2267, 0.0114, 0.934], ["Br", "2i", 0.2723, 0.502, 0.514]], "relaxed_in": "r²SCAN+rVV10", "starting_structure": "a measured one from the Crystallography Open Database"}, "ground_state": {"method": "r²SCAN+rVV10", "program": "our DFT code", "energy_above_hull_meV_per_atom": 438, "magnetic_order": "none"}, "notes_on_the_results": {"notes": ["The remaining notes are on the crystal's structure and ground state.", "Its volume ends 5% smaller than in the measured structure from which it began. The calculation leaves out thermal and zero-point expansion."]}, "run_times": {"this_property": ["Our DFT code, r²SCAN+rVV10 single point with Bader charges (76 atoms, 60 k-points): 42 s on 16 vCPUs (AMD EPYC)."]}}